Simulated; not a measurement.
{"material": "amorphous SiO₂/largely crystalline HfO₂ with an oxide layer of 75% Lu and 25% Ti", "family": "dipole layers between amorphous silica and largely crystalline hafnia", "design": {"dopant": "Lu", "codopant": "Ti", "share": 25}, "added_cations_1e14_per_cm2": {"Lu": 5.44, "Ti": 1.81}, "method": "Learned potentials made this structure. NEP89 quenched the two films, and PET-MAD relaxed them, and then, with every mass set to 25 u, melted the middle of the stack at 5000 K, held it at 3200 K for 4.5 ps, cooled it to 1400 K in 9 ps and then to 100 K, and relaxed it. r²SCAN at 500 eV (PAW, Γ point, dipole correction) then relaxed it for up to 12 steps, towards 0.12 eV/Å. Atoms tagged 0 stayed where the potentials put them, and those tagged 2 moved as one body. The undoped stacks' and crystalline oxides' values were calculated beforehand in the DFT code, with the same PAW files. A threshold shift is the vacuum step of a blank, which is the same stack with a layer of HfO₂, less this stack's.", "check_against_measurements": "This method missed its check: for six elements, differences between mean shifts were 0.32 V off, where 0.25 was allowed and predicting no change gives 0.44. That supports a large change's direction, and not its size. The other quantities are unchecked. No measured shift was compared for Lu. Measured with Ti alone, in other stacks: about +0.25 V for 1 nm of its oxide (Maeng et al., Applied Physics Letters 96, 082905, 2010).", "limits": "There is no silicon channel, gate metal or fixed charge, and the layer was put at the interface by hand. The potentials have no explicit long-range electrostatics. PET-MAD's energies favour large dipoles more than r²SCAN's do, so it probably exaggerates differences between layers. The slab's free faces can set its gap. The melt's height is fixed by an assumed volume for each oxide, which the added thickness mostly repeats.", "note": "This is one small glass. Its step scatters from glass to glass by 0.6 to 1.2 V, depending on the layer, so only the mean of many is a prediction. A state's shares are as the DFT code divides it among the atoms, and another division would give other shares.", "zero_of_the_shifts": "The blank only adds HfO₂ to HfO₂, which should shift nothing, yet its vacuum step lies 0.26 ± 0.05 V from that of the stack with no layer, for an unknown cause. So the zero of these shifts is unsure by about that much, and those from the blank were mostly more negative than the measured ones. This layer's mean shift is negative from the blank and positive from the stack with no layer, so the calculation doesn't show which way it moves a threshold.", "threshold_shift_of_all_cells_V": {"mean": -0.221, "standard_error": 0.071, "cells": 128, "mean_from_the_stack_with_no_layer": 0.044}, "r2SCAN": {"vacuum_step_hafnia_less_silica_eV": -1.189, "slab_gap_eV": 3.934, "highest_filled_state_shares": {"O": 0.91, "Si": 0.02, "Hf": 0.01, "Ti": 0.0, "Lu": 0.06}, "lowest_empty_state_shares": {"O": 0.25, "Si": 0.01, "Hf": 0.11, "Ti": 0.61, "Lu": 0.02}, "threshold_shift_V": 0.422, "largest_force_left_eV_per_angstrom": 0.101, "dopants": {"Lu": {"effective_coordination_number": 5.85, "oxygen_bond_angstrom": 2.24, "share_of_its_oxygens_on_Si": 0.5, "share_of_its_oxygens_on_Hf": 0.39}, "Ti": {"effective_coordination_number": 3.68, "oxygen_bond_angstrom": 1.853, "share_of_its_oxygens_on_Si": 0.33, "share_of_its_oxygens_on_Hf": 0.44}}, "Si_O_Si_bridges": 42, "oxygens_on_one_Si": 12, "O_O_bonds": 0}, "structure_from_the_learned_potentials": {"cell_angstrom": [10.5, 10.5, 29.0], "elements": "O Si Si O O Si Si O O Si O O O O O O Si Si O O O O O Si O O O O O Si O O Si Si Si O O O O O Si O Si O O Si O Si O O O O O O Si Si Si O Si O Si O O O O O Si Si Si O O O O O Hf O O O O O Hf O Hf O Hf O O O O Hf O O O O O Hf O Hf Hf O Hf O O Hf Hf O O O O Hf O O Hf O O Hf Hf O Hf Hf O Hf Hf O O O Hf O O O O Hf O Hf O O Hf Hf O O O O O O Ti O O O Lu O Lu Ti O O O O Lu Lu O O Lu O O Lu O", "tags": "100010010110110111110011000011111010011100101100100110011100101100100111222212212121221211222221122221211212112212211212111111212112211222111111111111111111111111111", "positions_angstrom": [[8.348, 9.484, 11.961], [0.858, 0.258, 6.594], [0.683, 7.931, 6.246], [0.767, 7.976, 7.876], [4.973, 4.735, 12.209], [5.648, 7.048, 6.501], [1.409, 3.101, 6.659], [5.917, 6.248, 14.215], [6.904, 7.275, 5.449], [7.424, 10.134, 13.084], [0.453, 9.21, 12.366], [8.52, 2.298, 8.122], [1.628, 9.867, 14.744], [2.146, 0.656, 12.371], [2.857, 6.079, 7.966], [9.495, 2.104, 16.469], [9.876, 2.525, 11.561], [3.445, 4.339, 11.979], [9.464, 7.495, 11.046], [1.85, 8.203, 9.945], [10.346, 3.455, 6.401], [1.143, 9.414, 5.712], [2.397, 5.482, 12.408], [9.783, 9.841, 11.38], [4.306, 6.373, 5.845], [8.108, 4.556, 6.9], [7.948, 8.412, 7.533], [8.141, 2.042, 5.649], [6.386, 0.537, 12.256], [7.578, 2.581, 9.46], [7.405, 5.715, 11.93], [0.636, 3.151, 10.684], [5.112, 8.53, 10.473], [8.178, 8.204, 5.912], [5.476, 0.835, 10.967], [1.36, 10.481, 8.117], [1.685, 6.778, 5.718], [3.174, 3.823, 10.425], [6.41, 8.937, 9.517], [4.517, 10.084, 10.514], [8.206, 0.493, 6.202], [6.148, 6.028, 7.649], [6.34, 5.158, 13.038], [6.993, 0.261, 7.297], [9.995, 0.927, 11.551], [1.831, 9.746, 13.085], [1.627, 2.932, 8.246], [8.802, 3.104, 6.725], [10.134, 9.635, 9.811], [5.395, 8.51, 7.23], [6.852, 3.969, 9.151], [8.497, 2.835, 10.766], [4.133, 7.338, 9.817], [9.749, 0.4, 6.716], [2.838, 5.842, 6.372], [1.712, 3.861, 9.71], [8.742, 6.056, 11.02], [5.486, 8.06, 11.924], [6.639, 9.308, 7.966], [1.596, 1.596, 6.026], [3.384, 1.63, 12.794], [2.412, 4.269, 6.086], [3.428, 1.929, 16.691], [6.433, 1.463, 9.802], [9.667, 7.594, 5.723], [8.064, 9.692, 5.207], [2.655, 6.818, 9.369], [0.899, 9.18, 8.967], [7.376, 5.182, 8.217], [8.379, 5.842, 9.373], [4.406, 1.884, 11.572], [1.567, 5.614, 9.876], [4.57, 6.575, 21.981], [4.24, 8.324, 23.792], [3.091, 10.075, 23.366], [7.049, 4.825, 23.746], [0.928, 4.78, 20.221], [9.493, 8.328, 23.789], [7.091, 10.078, 21.786], [3.211, 7.664, 15.75], [0.428, 1.325, 22.26], [3.496, 3.589, 18.759], [5.684, 4.824, 22.268], [8.107, 9.482, 17.017], [3.094, 3.075, 23.364], [1.796, 4.83, 23.742], [8.378, 4.59, 16.136], [7.097, 6.569, 21.784], [0.906, 3.024, 18.035], [6.922, 10.09, 19.655], [4.567, 3.075, 21.973], [4.566, 10.078, 21.982], [9.819, 6.579, 21.976], [1.795, 1.325, 23.732], [9.492, 4.83, 23.793], [4.64, 1.772, 18.369], [2.819, 9.871, 17.618], [8.347, 6.575, 23.369], [5.682, 1.327, 22.271], [9.49, 1.321, 23.788], [8.346, 3.076, 23.374], [6.685, 9.127, 14.112], [1.842, 3.079, 21.78], [1.913, 2.938, 19.769], [2.592, 4.09, 16.897], [7.098, 3.076, 21.788], [0.606, 1.332, 20.125], [9.818, 3.079, 21.984], [3.094, 1.158, 19.626], [9.557, 8.483, 17.99], [9.812, 10.075, 21.971], [7.051, 8.325, 23.738], [9.88, 4.666, 17.341], [1.842, 10.072, 21.779], [1.846, 6.575, 21.78], [7.231, 3.074, 19.631], [7.132, 6.728, 19.458], [4.236, 1.33, 23.792], [3.325, 0.134, 15.825], [3.094, 6.574, 23.367], [0.876, 4.34, 15.739], [9.879, 1.582, 18.255], [1.663, 6.625, 19.625], [6.09, 3.118, 18.032], [3.03, 8.087, 19.422], [8.224, 1.107, 19.305], [0.433, 4.829, 22.265], [9.0, 3.557, 18.823], [1.799, 8.327, 23.736], [6.812, 3.943, 13.998], [0.493, 8.23, 19.913], [8.346, 10.074, 23.368], [7.048, 1.329, 23.747], [1.882, 9.975, 19.429], [5.506, 10.318, 18.248], [4.239, 4.821, 23.787], [0.432, 8.329, 22.261], [5.68, 8.326, 22.268], [9.052, 6.396, 18.314], [8.254, 8.543, 19.571], [6.448, 4.906, 20.098], [0.212, 10.192, 18.198], [6.088, 6.717, 17.734], [8.197, 0.475, 14.235], [1.512, 7.852, 15.258], [2.829, 3.16, 13.027], [5.857, 1.473, 20.172], [9.985, 5.269, 11.82], [8.27, 2.574, 14.836], [3.977, 0.914, 14.081], [0.75, 4.557, 13.628], [6.926, 10.248, 15.777], [2.797, 8.473, 12.986], [5.817, 8.254, 20.054], [0.733, 6.741, 14.029], [9.857, 2.946, 13.139], [0.865, 7.018, 11.837], [6.188, 5.089, 16.115], [0.368, 7.81, 16.63], [4.14, 4.765, 16.052], [4.82, 8.038, 13.912], [1.72, 5.684, 17.88], [5.004, 9.515, 15.866], [4.501, 8.348, 17.837], [6.629, 1.419, 15.991]]}, "structure_after_r2SCAN": {"cell_angstrom": [10.5, 10.5, 29.0], "elements": "O Si Si O O Si Si O O Si O O O O O O Si Si O O O O O Si O O O O O Si O O Si Si Si O O O O O Si O Si O O Si O Si O O O O O O Si Si Si O Si O Si O O O O O Si Si Si O O O O O Hf O O O O O Hf O Hf O Hf O O O O Hf O O O O O Hf O Hf Hf O Hf O O Hf Hf O O O O Hf O O Hf O O Hf Hf O Hf Hf O Hf Hf O O O Hf O O O O Hf O Hf O O Hf Hf O O O O O O Ti O O O Lu O Lu Ti O O O O Lu Lu O O Lu O O Lu O", "tags": "100010010110110111110011000011111010011100101100100110011100101100100111222212212121221211222221122221211212112212211212111111212112211222111111111111111111111111111", "positions_angstrom": [[8.172, 9.387, 11.913], [0.858, 0.258, 6.594], [0.683, 7.931, 6.246], [0.767, 7.976, 7.876], [4.992, 4.722, 12.07], [5.648, 7.048, 6.501], [1.409, 3.101, 6.659], [5.914, 6.237, 14.092], [6.904, 7.275, 5.449], [7.303, 10.079, 13.04], [0.358, 9.162, 12.312], [8.52, 2.298, 8.122], [1.554, 9.849, 14.603], [2.026, 0.66, 12.204], [2.857, 6.079, 7.966], [9.47, 1.934, 16.197], [9.849, 2.33, 11.476], [3.456, 4.348, 11.887], [9.464, 7.613, 11.003], [1.841, 8.202, 9.943], [10.346, 3.455, 6.401], [1.143, 9.414, 5.712], [2.438, 5.512, 12.326], [9.62, 9.576, 11.271], [4.306, 6.373, 5.845], [8.108, 4.556, 6.9], [7.948, 8.412, 7.533], [8.141, 2.042, 5.649], [6.274, 0.511, 12.219], [7.563, 2.566, 9.443], [7.394, 5.804, 11.829], [0.626, 3.075, 10.677], [5.08, 8.516, 10.42], [8.178, 8.204, 5.912], [5.429, 0.81, 10.886], [1.36, 10.481, 8.117], [1.685, 6.778, 5.718], [3.155, 3.843, 10.347], [6.416, 8.912, 9.51], [4.479, 10.061, 10.403], [8.206, 0.493, 6.202], [6.148, 6.028, 7.649], [6.34, 5.178, 12.907], [6.993, 0.261, 7.297], [9.823, 0.74, 11.453], [1.739, 9.752, 12.949], [1.627, 2.932, 8.246], [8.802, 3.104, 6.725], [10.066, 9.6, 9.697], [5.395, 8.51, 7.23], [6.852, 3.969, 9.151], [8.489, 2.804, 10.735], [4.11, 7.324, 9.77], [9.749, 0.4, 6.716], [2.838, 5.842, 6.372], [1.672, 3.842, 9.692], [8.74, 6.14, 10.957], [5.425, 8.056, 11.876], [6.639, 9.308, 7.966], [1.596, 1.596, 6.026], [3.293, 1.612, 12.607], [2.412, 4.269, 6.086], [3.337, 1.94, 16.44], [6.423, 1.439, 9.757], [9.667, 7.594, 5.723], [8.064, 9.692, 5.207], [2.625, 6.805, 9.354], [0.899, 9.18, 8.967], [7.376, 5.182, 8.217], [8.392, 5.89, 9.33], [4.325, 1.867, 11.401], [1.512, 5.603, 9.837], [4.58, 6.615, 21.644], [4.25, 8.364, 23.455], [3.101, 10.115, 23.029], [7.058, 4.865, 23.408], [0.914, 4.822, 19.879], [9.503, 8.368, 23.452], [7.101, 10.118, 21.449], [3.143, 7.582, 15.585], [0.437, 1.365, 21.922], [3.532, 3.639, 18.446], [5.694, 4.864, 21.93], [7.91, 9.594, 17.136], [3.104, 3.114, 23.026], [1.806, 4.87, 23.405], [8.411, 4.542, 15.921], [7.107, 6.609, 21.447], [0.894, 3.081, 17.744], [6.977, 10.113, 19.23], [4.577, 3.115, 21.636], [4.576, 10.118, 21.644], [9.828, 6.618, 21.639], [1.805, 1.365, 23.395], [9.502, 4.87, 23.455], [4.68, 1.859, 18.032], [2.74, 9.821, 17.366], [8.357, 6.615, 23.032], [5.692, 1.367, 21.934], [9.5, 1.361, 23.45], [8.355, 3.116, 23.037], [6.591, 9.079, 14.091], [1.852, 3.119, 21.442], [1.945, 2.981, 19.442], [2.594, 4.096, 16.584], [7.107, 3.116, 21.451], [0.65, 1.374, 19.817], [9.828, 3.119, 21.647], [3.113, 1.202, 19.263], [9.533, 8.528, 17.882], [9.821, 10.115, 21.634], [7.061, 8.365, 23.401], [9.898, 4.761, 17.11], [1.852, 10.112, 21.442], [1.856, 6.614, 21.442], [7.243, 3.118, 19.324], [7.117, 6.748, 19.18], [4.246, 1.37, 23.455], [3.231, 0.146, 15.618], [3.104, 6.614, 23.03], [0.846, 4.353, 15.506], [9.883, 1.628, 18.002], [1.676, 6.663, 19.308], [6.133, 3.244, 17.693], [3.022, 8.136, 19.228], [8.244, 1.19, 19.093], [0.442, 4.869, 21.928], [9.006, 3.598, 18.522], [1.808, 8.367, 23.399], [6.828, 3.932, 13.805], [0.47, 8.252, 19.601], [8.355, 10.114, 23.031], [7.058, 1.369, 23.41], [1.874, 10.04, 19.159], [5.466, 10.37, 17.893], [4.248, 4.861, 23.45], [0.441, 8.369, 21.924], [5.69, 8.366, 21.93], [8.986, 6.423, 18.106], [8.272, 8.522, 19.469], [6.412, 4.935, 19.803], [0.178, 10.221, 17.953], [6.045, 6.709, 17.458], [8.092, 0.415, 14.179], [1.44, 7.819, 15.154], [2.786, 3.154, 12.892], [5.854, 1.528, 19.802], [9.973, 5.354, 11.737], [8.236, 2.524, 14.638], [3.898, 0.866, 13.866], [0.719, 4.494, 13.417], [6.732, 10.259, 15.732], [2.719, 8.486, 12.819], [5.799, 8.315, 19.675], [0.706, 6.704, 13.935], [9.853, 2.836, 13.03], [0.928, 7.05, 11.81], [6.185, 5.011, 15.972], [0.264, 7.744, 16.507], [4.152, 4.646, 15.682], [4.721, 7.975, 13.844], [1.828, 5.733, 17.58], [4.858, 9.48, 15.66], [4.478, 8.346, 17.643], [6.405, 1.435, 15.79]]}, "run_times": ["melt and quench of 2 cells with the learned potential PET-MAD, 64 runs (165 atoms): 2,186 to 5,502 s each on 4 vCPUs (AMD EPYC, Intel Xeon).", "r²SCAN relaxation, 128 runs (165 atoms): 105 to 862 s each on 16 vCPUs (AMD EPYC, Intel Xeon).", "HSE06 single point, 4 runs (165 atoms): 472 to 562 s each on 16 vCPUs (AMD EPYC)."]}